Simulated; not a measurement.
{"formula": "YAgOTe", "space_group": "P4/nmm", "property": "effective masses", "method": {"name": "r²SCAN without spin–orbit coupling or phonons, as the bare bands' conductivity masses, averaged over each edge's carriers at 300 K", "program": "The DFT code and BoltzTraP2 26.3.1", "known_error": "In our tests against HSE06 with spin–orbit coupling, r²SCAN's mean masses were 8% off for the electrons of 12 semiconductors and 13% off for the holes of nine, which were mostly too light."}, "notes": ["A carrier's mass is the harmonic mean over directions.", "The distance to the next band is the least at one k-point, among the states within 0.1 eV of the edge.", "Spin–orbit coupling on its heavy atoms can change the masses markedly.", "Coordinates of k are in the reciprocal axes of the conventional cell.", "The remaining notes are on the crystal's structure and ground state.", "r²SCAN puts Cu's and Ag's filled d levels too high, so such a compound's gap is typically 0.6 to 1.1 eV too narrow, and can close.", "With spin–orbit coupling a gap in r²SCAN is usually too narrow, so it needn't be nearer the real one than the gap without."], "caution": "Some of these results are doubtful; see the notes after them.", "values": {"electron_mass_mₑ": 0.6, "electron_masses_by_direction_mₑ": {"in the ab plane": 0.69, "along c": 0.48}, "electron_density_of_states_mass_mₑ": 0.61, "effective_density_of_conduction_states_at_300_K_per_cm3": 1.2e+19, "conduction_bottom_at": "Γ", "distance_to_the_next_conduction_band_eV": 0.0, "hole_mass_mₑ": 0.5, "hole_masses_by_direction_mₑ": {"in the ab plane": 0.36, "along c": 1.9}, "hole_density_of_states_mass_mₑ": 2.8, "effective_density_of_valence_states_at_300_K_per_cm3": 1.2e+20, "valence_top_at": "near k = (0.28, 0, 0)", "distance_to_the_next_valence_band_eV": 0.0}, "structure": {"origin_choice": 2, "cell": {"a": 4.04, "c": 10.012}, "sites": [["Ag", "2a", 0.75, 0.25, 0], ["Y", "2c", 0.25, 0.25, 0.3954], ["O", "2b", 0.75, 0.25, 0.5], ["Te", "2c", 0.25, 0.25, 0.7903]], "relaxed_in": "r²SCAN", "starting_structure": "a calculated one from the Alexandria database"}, "ground_state": {"method": "r²SCAN", "program": "dft", "energy_above_hull_meV_per_atom": 36, "magnetic_order": "none"}, "notes_on_the_results": {"notes": ["With spin–orbit coupling the valence top is at Γ, so the holes' masses may differ from these."]}, "run_times": {"this_property": ["r²SCAN single point with band energies (8 atoms, 64 k-points, bands at 42 k-points): 10 s on 4 vCPUs (AMD EPYC).", "r²SCAN single point with band energies, 5 runs (8 atoms, 64 k-points): from 9 s (bands at 217 k-points) to 13 s (bands at 320 k-points) on 16 vCPUs (AMD EPYC), summing to 53 s.", "BoltzTraP2, band interpolation and Boltzmann transport (8 atoms, 4 bands, 727 irreducible k-points): 16 s on 4 vCPUs (Intel Xeon).", "Together these used 16 vCPU-minutes."]}}